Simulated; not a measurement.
{"formula": "Mg3Ni2In7", "space_group": "Cmmm", "property": "plasma frequency and Fermi velocity", "method": {"name": "r²SCAN", "program": "The DFT code and BoltzTraP2 26.3.1", "known_error": "In our tests on 28 metals, its plasma frequencies missed the measured ones by 13% in the median and were mostly too high, most of all in the magnets Fe and FeSn, at 1.7 and 2.6 times the measured."}, "notes": ["BoltzTraP2 interpolated the bands from 2645 irreducible k-points. The sums over the Fermi surface are at 300 K, without spin–orbit coupling. The plasma frequency is Drude's, unscreened. All electrons are taken to have one mean free path λ, which isn't calculated. Correlations that make electrons heavier are left out."], "values": {"plasma_frequency_eV": 6.2, "rms_fermi_velocity_1e5_m_per_s": 8.84, "resistivity_times_mean_free_path_1e-16_ohm_m2": 11.9, "lowest_plasma_frequency_eV": 5.73, "highest_plasma_frequency_eV": 6.6, "resistivity_times_mean_free_path_along_best_axis_1e-16_ohm_m2": 10.8, "resistivity_times_mean_free_path_along_worst_axis_1e-16_ohm_m2": 13.4}, "structure": {"cell": {"a": 4.425, "b": 26.096, "c": 4.44}, "sites": [["Mg", "2a", 0, 0, 0], ["Mg", "4j", 0, 0.2055, 0.5], ["Ni", "4i", 0, 0.1444, 0], ["In", "2c", 0.5, 0, 0.5], ["In", "4i", 0, 0.297, 0], ["In", "4i", 0, 0.412, 0], ["In", "4j", 0, 0.0919, 0.5]], "relaxed_in": "r²SCAN", "starting_structure": "a calculated one from the Alexandria database"}, "ground_state": {"method": "r²SCAN", "program": "dft", "energy_above_hull_meV_per_atom": 61, "magnetic_order": "none"}, "notes_on_the_results": {"notes": ["The plasma frequency is 6.60 eV along a, 6.24 along c and 5.73 along b, with a root mean square of 6.20. On their own k-mesh, these sums have 0.40 states per eV and atom at the Fermi level.", "The resistivity times λ is 10.8 × 10⁻¹⁶ Ω m² along a, 11.9 along c and 13.4 along b, with a harmonic mean of 11.9."]}, "run_times": {"this_property": ["r²SCAN single point with band energies, 10 runs (12 atoms, 243 k-points): from 14 s (bands at 85 k-points) to 55 s (bands at 1,322 k-points) on 16 vCPUs, summing to 5.2 min.", "BoltzTraP2, band interpolation and Boltzmann transport, 5 runs (12 atoms): from 7 s (10 bands, 85 irreducible k-points) to 47 s (11 bands, 2,645 irreducible k-points) on 4 vCPUs, summing to 96 s.", "Together these used 89 vCPU-minutes."]}}